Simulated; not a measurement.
{"formula": "PdSn4", "space_group": "Ccce", "property": "electric field gradients and quadrupole couplings", "method": {"name": "r²SCAN", "program": "dft", "known_error": "In our tests on 74 crystals, 83 quadrupole couplings of various elements lay typically 10% from the measured ones, and within 25% four times in five, though small ones can be far off."}, "notes": ["The gradients are for atoms at rest. Vzz is the tensor's principal value of largest size.", "Spin–orbit coupling is left out, which can move the gradients at and beside Sn. In our tests it moved some heavy elements' by next to nothing, and Bi's in Bi₂Se₃ by over half.", "The remaining notes are on the crystal's structure and ground state.", "r²SCAN puts grey tin, the reference for Sn, about 0.1 eV per atom too far below white tin, the metal (against the real difference in Mehl et al., arXiv:2010.07168). So a metal's formation energy can be about 0.1 eV too high for each Sn atom, as our fit to measured intermetallics also finds, with a wide scatter. That changes its energy above the hull only where elemental Sn is a competing phase."], "structure": {"origin_choice": 2, "cell": {"a": 6.478, "b": 11.571, "c": 6.442}, "sites": [["Pd", "4a", 0, 0.25, 0.25], ["Sn", "16i", 0.1711, 0.1243, 0.5808]], "relaxed_in": "r²SCAN", "starting_structure": "a measured one from the Crystallography Open Database"}, "values": {"sites": {"Pd": {"Vzz_1e21_V_per_m2": null}, "Sn": {"Vzz_1e21_V_per_m2": -4.09, "asymmetry": 0.39, "Vzz_axis": "at 51° to its shortest bond (to Pd)"}}}, "ground_state": {"method": "r²SCAN", "program": "dft", "energy_above_hull_meV_per_atom": 55, "magnetic_order": "none"}, "notes_on_the_results": {"notes": ["In 10²¹ V/m², Vzz comes out as +1.61 (asymmetry 0.18) at Pd. That isn't given as a value, since it's what is left of large parts that cancel, on which our codes have disagreed.", "By Löwdin's projections, Sn's p orbital along the axis of Vzz holds 0.85 electrons, and the two across it 0.79 each on average. These counts move charge from anions to cations, so they compare only between sites with like neighbours, and to about 0.03 electron. So small an imbalance says little about the gradient."]}, "run_times": {"this_property": ["r²SCAN single point with electric field gradients, 2 runs (10 atoms): 10 s (800 k-points) and 18 s (1,800 k-points) on 16 vCPUs (AMD EPYC).", "r²SCAN single point (10 atoms, 448 k-points): 10 s on 16 vCPUs (AMD EPYC).", "Together these used 10 vCPU-minutes."]}}